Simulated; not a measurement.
{"formula": "AgTaNbS4", "space_group": "P3m1", "property": "optical response and colour of a metal", "method": {"name": "r²SCAN+rVV10", "program": "dft", "known_error": "In our tests on 21 metals, its reflectance near 633 nm missed the measured one by 4 percentage points in the median, but by 19 to 28 in copper, TiN and AuAl₂, and in an earlier test by 38 in VN."}, "notes": ["The spectrum is that of independent particles, without local fields or spin–orbit coupling. The free electrons' damping isn't calculated, but taken as 0.1 eV. The transitions between bands are smeared by 0.1 eV, and their lifetimes, which would smooth peaks and dips, are left out.", "A reflectance is a flat surface's at normal incidence, and the colour is that of its mirror reflection in daylight. They and ε are means over polarisations. The film is free-standing and has that mean ε, and the sunlight is AM1.5G. The sphere is far smaller than the wavelength, and a value for a range is a mean over photon energy.", "Local fields would change ε most for light polarised perpendicular to its layers.", "The lowest plasmon is taken as the first energy at which ε₁ rises through zero with an ε₂ under 2, or under 5 if that zero is sharp. The strongest peak of energy loss can lie far higher."], "values": {"unscreened_plasma_energy_of_free_electrons_eV": 2.44, "least_unscreened_plasma_energy_over_polarisations_eV": 0.39, "polarisation_of_plasmon_and_onset": "across c", "lowest_plasmon_eV": 0.87, "interband_onset_eV": null, "width_of_clear_window_above_plasmon_eV": 0.32, "reflectance_percent": {"450 nm": 36, "550 nm": 30, "633 nm": 30, "650 nm": 29}, "permittivity_at_633_nm": {"ε1": 11, "ε2": 4.2}, "interband_ε2": {"0.5 eV": 0.11, "0.75 eV": 0.0, "1 eV": 0.01, "1.25 eV": 1.8, "1.5 eV": 5.8, "2 eV": 4.4, "3 eV": 10, "5 eV": 9.6}, "colour_CIELAB": {"L*": 63, "a*": 1, "b*": -7, "C*": 7}, "sunlight_absorbed_by_an_opaque_piece_percent": 67, "daylight_through_a_10_nm_film_percent": 53, "width_of_hyperbolic_range_eV": 0.41, "absorption_of_a_small_sphere_in_water_um2_per_um3": {"400 to 700 nm": 6.5, "700 to 1350 nm": 2.7}, "mean_interband_ε2_from_800_to_2500_nm": 1.4}, "structure": {"cell": {"a": 3.359, "c": 13.404}, "sites": [["Ag", "1a", 0, 0, 0], ["Ta", "1b", "1/3", "2/3", 0.2951], ["Nb", "1a", 0, 0, 0.7459], ["S", "1a", 0, 0, 0.1794], ["S", "1a", 0, 0, 0.4073], ["S", "1b", "1/3", "2/3", 0.6331], ["S", "1b", "1/3", "2/3", 0.8635]], "relaxed_in": "r²SCAN+rVV10", "starting_structure": "a calculated one, made by putting other elements into a structure from the Materials Project or the Crystallography Open Database and relaxing it with the learned potential PET-OMat"}, "ground_state": {"method": "r²SCAN+rVV10", "program": "dft", "energy_above_hull_meV_per_atom": 18, "magnetic_order": "none"}, "notes_on_the_results": {"notes": ["The free electrons' plasma energy is 2.44 eV (3.0 across c and 0.4 along c). The plasmon is given for light polarised across c, where the crystal conducts best. With the transitions between bands, the lowest plasmon lies at 0.87 eV, where that polarisation's ε₁ rises through zero and ε₂, with the free electrons' part, is 1.3. By axis, the lowest plasmons are: 0.87 eV across c and none under 8 eV along c.", "Up to 8 eV, the mean ε₂ of the transitions between bands has local peaks of 5.8 at 1.5 eV, 11 at 3.2 eV and 11 at 5.5 eV. For light polarised across c, the ε₂ of the transitions between bands is already over 1 at 0.3 eV, the lowest energy that is looked at, so no onset is given. But it falls under 1 higher up. Counting only energies below 5 eV, it stays there longest from 0.42 eV, and that stretch ends at 1.19 eV. It stays under 1 from the plasmon up to 1.19 eV, which is a clear window of 0.32 eV.", "At 633 nm, depending on the polarisation, it reflects 32% across c and 26% along c, a contrast of 7 points by the unrounded values.", "Between 0.5 and 5 eV, a small sphere of it in water absorbs with its most prominent peak at 0.78 eV, where its cross-section for each volume is 30 μm² per μm³ and ε is −3.4 + 1.8i for the polarisation that absorbs most. The sphere's plasmon needs ε₁ near −3.5 and a small ε₂.", "From 0.41 eV to 0.82 eV the crystal is hyperbolic: ε₁ is negative for one polarisation and positive for another, and in both larger in size than ε₂. The loss matters least at 0.52 eV, where ε is −23 + 6.1i across c and 7.9 + 0.15i along c. Its lower end is set by the positive ε₁, and just beyond it ε is 2.6 + 3.1i along c. Its upper end is set by the negative ε₁, and just beyond it ε is −1.4 + 1.5i across c."]}, "run_times": {"this_property": ["r²SCAN+rVV10 single point with independent-particle optics (7 atoms, 676 k-points, 84 bands, k·p interpolation between the k-points): 68 s on 4 vCPUs (AMD EPYC)."]}}